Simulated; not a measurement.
{"formula": "KTlBaF6", "space_group": "P-31c", "property": "effective masses", "method": {"name": "r²SCAN without spin–orbit coupling or phonons, as the bare bands' conductivity masses, averaged over each edge's carriers at 300 K", "program": "The DFT code and BoltzTraP2 26.3.1", "known_error": "We have no test on bands as narrow as its holes', whose masses depend strongly on the functional, and whose real carriers often hop as small polarons, while in our tests the electrons' masses of 12 semiconductors were 8% off HSE06's."}, "notes": ["A carrier's mass is the harmonic mean over directions.", "The distance to the next band is the least at one k-point, among the states within 0.1 eV of the edge.", "Spin–orbit coupling on its heavy atoms can change the masses markedly.", "The remaining notes are on the crystal's structure and ground state.", "The gap of a halide in r²SCAN is typically 25 to 35% too narrow, by our tests."], "values": {"electron_mass_mₑ": 0.96, "electron_masses_by_direction_mₑ": {"in the ab plane": 0.95, "along c": 1.0}, "electron_density_of_states_mass_mₑ": 0.92, "effective_density_of_conduction_states_at_300_K_per_cm3": 2.2e+19, "conduction_bottom_at": "Γ", "distance_to_the_next_conduction_band_eV": 0.44, "hole_mass_mₑ": 4.8, "hole_masses_by_direction_mₑ": {"in the ab plane": 5.8, "along c": 3.5}, "hole_density_of_states_mass_mₑ": 12, "effective_density_of_valence_states_at_300_K_per_cm3": 1e+21, "valence_top_at": "Γ", "distance_to_the_next_valence_band_eV": 0.0}, "structure": {"cell": {"a": 6.308, "c": 10.481}, "sites": [["K", "2c", "1/3", "2/3", 0.25], ["Tl", "2d", "2/3", "1/3", 0.25], ["Ba", "2b", 0, 0, 0], ["F", "12i", 0.0533, 0.3704, 0.636]], "relaxed_in": "r²SCAN", "starting_structure": "a calculated one from the Alexandria database"}, "ground_state": {"method": "r²SCAN", "program": "dft", "energy_above_hull_meV_per_atom": 85, "magnetic_order": "none"}, "notes_on_the_results": {"notes": ["Two bands meet at the valence top, to within 5 meV."]}, "run_times": {"this_property": ["r²SCAN single point with band energies, 6 runs (18 atoms, 48 k-points): from 8 s (bands at 28 k-points) to 66 s (bands at 320 k-points) on 16 vCPUs (Intel Xeon), summing to 2.5 min.", "BoltzTraP2, band interpolation and Boltzmann transport (18 atoms, 9 bands, 419 irreducible k-points): 22 s on 4 vCPUs (AMD EPYC).", "Together these used 41 vCPU-minutes."]}}